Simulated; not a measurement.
{"formula": "Sc4Se5S", "space_group": "C2/m", "property": "Seebeck coefficient against doping and temperature", "of": {"carriers": "holes"}, "method": {"name": "Boltzmann equation at a constant relaxation time, on HSE06's bands with spin–orbit coupling, as our own script fitted them to its levels and r²SCAN's", "program": "The DFT code and BoltzTraP2 26.3.1", "known_error": "In our tests on five undoped semimetals at 300 K, it had the wrong sign in two, and missed the measured coefficients by 8 to 79 μV/K, while it gave another, Fe₂VAl, a false gap of about 1 eV. In later tests with the DFT code on ScAs and WSi₂, whose bands overlap by over 1 eV, it had the right signs, and missed their small coefficients by up to 7 μV/K. In our tests on 16 doped crystals with gaps under 1 eV in r²SCAN, it missed 66 measured coefficients by 20 μV/K in the median, and nine in ten by under 70."}, "notes": ["BoltzTraP2 interpolated the bands from 347 k-points that symmetry leaves distinct, and misses further points near the edges by about 1 meV.", "Each mass is that of one parabolic band with as many holes and the same conductivity or Seebeck coefficient. Those are of the holes alone, and count the undoped crystal's own among them.", "The values without an axis are for grains of all orientations side by side. In so low a symmetry the axes are the conductivity's principal ones, which are found anew at each doping and temperature.", "While one sign of carrier conducts, the coefficient depends on how the relaxation time changes with energy, and not on its length. The second set of values has scattering in proportion to the density of states, which in doped crystals missed measurements by more, nearly always falling short, and sometimes had the wrong sign.", "The highest power factor is sought among the dopings of 10¹⁷ to 10²¹ per cm³ that give the coefficient the carriers' own sign, and leave the Fermi level within 0.5 eV of the gap.", "Doping only moves the Fermi level in the static crystal's bands, which is crude at 10²¹ per cm³. Phonon drag and polarons are left out, and whether the crystal can be so doped or so heated isn't calculated."], "caution": "Some of these results are doubtful; see the notes after them.", "values": {"net_doping_per_cm3": [1e+18, 1e+19, 1e+20, 1e+21], "seebeck_coefficient_microvolt_per_K": {"300 K": [446, 258, 109, 37], "600 K": [80, 347, 191, 69], "900 K": [-75, 94, 238, 97]}, "seebeck_coefficient_with_scattering_by_density_of_states_microvolt_per_K": {"300 K": [360, 175, 48, 10], "600 K": [30, 255, 106, 23], "900 K": [-172, -38, 142, 40]}, "seebeck_coefficient_by_axis_microvolt_per_K": {"best conducting": {"300 K": [442, 253, 110, 55], "600 K": [-20, 363, 189, 96], "900 K": [-127, 45, 236, 127]}, "second": {"300 K": [449, 261, 111, 27], "600 K": [-59, 348, 206, 50], "900 K": [-189, -6, 261, 71]}, "third": {"300 K": [450, 262, 106, 17], "600 K": [480, 320, 173, 45], "900 K": [422, 341, 206, 74]}}, "conductivity_over_relaxation_time_1e18_per_ohm_m_s": {"300 K": [0.05, 0.49, 4.4, 26], "600 K": [0.12, 0.42, 3.7, 24], "900 K": [0.77, 0.77, 3.2, 23]}, "conductivity_over_relaxation_time_by_axis_1e18_per_ohm_m_s": {"best conducting": {"300 K": [0.062, 0.61, 5.2, 32], "600 K": [0.15, 0.5, 4.5, 32], "900 K": [1.0, 0.96, 3.7, 32]}, "second": {"300 K": [0.048, 0.47, 4.3, 31], "600 K": [0.14, 0.43, 3.9, 28], "900 K": [0.95, 0.83, 3.6, 24]}, "third": {"300 K": [0.04, 0.4, 3.6, 13], "600 K": [0.085, 0.34, 2.9, 13], "900 K": [0.33, 0.53, 2.3, 12]}}, "undoped_seebeck_coefficient_microvolt_per_K": {"300 K": -138, "600 K": -103, "900 K": -94}, "undoped_seebeck_coefficient_with_scattering_by_density_of_states_microvolt_per_K": {"300 K": 104, "600 K": -132, "900 K": -185}, "undoped_seebeck_coefficient_by_axis_microvolt_per_K": {"best conducting": {"300 K": -320, "600 K": -197, "900 K": -144}, "second": {"300 K": -378, "600 K": -241, "900 K": -204}, "third": {"300 K": 839, "600 K": 535, "900 K": 429}}, "undoped_conductivity_over_relaxation_time_1e18_per_ohm_m_s": {"300 K": 0.00097, "600 K": 0.12, "900 K": 0.78}, "undoped_conductivity_over_relaxation_time_by_axis_1e18_per_ohm_m_s": {"best conducting": {"300 K": 0.0012, "600 K": 0.16, "900 K": 1.0}, "second": {"300 K": 0.0012, "600 K": 0.15, "900 K": 0.98}, "third": {"300 K": 0.00052, "600 K": 0.057, "900 K": 0.31}}, "undoped_carriers_of_each_sign_per_cm3": {"300 K": 8300000000000000.0, "600 K": 1.2e+18, "900 K": 8.2e+18}, "fermi_level_below_the_valence_band_top_eV": {"300 K": [-0.06, 0.0, 0.1, 0.3], "600 K": [-0.17, -0.08, 0.06, 0.29], "900 K": [-0.2, -0.16, 0.01, 0.27]}, "conductivity_mass_in_electron_masses": {"300 K": [0.56, 0.57, 0.64, 1.1], "600 K": [0.68, 0.69, 0.75, 1.2], "900 K": [0.84, 0.84, 0.89, 1.2]}, "seebeck_mass_in_electron_masses": {"300 K": [0.69, 0.72, 0.86, 1.2], "600 K": [0.87, 0.88, 0.96, 1.2], "900 K": [1.0, 1.0, 1.0, 1.2]}, "highest_power_factor_over_relaxation_time_1e10_W_per_m_K2_s": {"300 K": 5.2, "600 K": 15, "900 K": 25}, "doping_at_that_power_factor_per_cm3": {"300 K": 9e+19, "600 K": 3e+20, "900 K": 4e+20}, "seebeck_coefficient_at_that_power_factor_microvolt_per_K": {"300 K": 115, "600 K": 130, "900 K": 148}, "gap_of_these_bands_eV": 0.4}, "structure": {"cell": {"a": 16.613, "b": 3.817, "c": 7.738, "beta": 104.06}, "sites": [["Sc", "4i", 0.1722, 0, 0.601], ["Sc", "4i", 0.4968, 0, 0.2436], ["Se", "2a", 0, 0, 0], ["Se", "4i", 0.3368, 0, 0.6539], ["Se", "4i", 0.3376, 0, 0.171], ["S", "2c", 0, 0, 0.5]], "relaxed_in": "r²SCAN", "starting_structure": "a calculated one from the Alexandria database"}, "ground_state": {"method": "r²SCAN", "program": "dft", "energy_above_hull_meV_per_atom": 91, "magnetic_order": "none"}, "notes_on_the_results": {"notes": ["The bands are r²SCAN's, corrected by a fit to HSE06's own levels at 63 k-points. Near the edges the fit misses a point that is left out of it by about 15 meV, on average.", "The bands have a gap of 0.40 eV, against an overlap of 0.07 eV in r²SCAN with spin–orbit coupling. HSE06 was made self-consistent on a thin k-mesh, which can widen a narrow gap by about 0.05 eV.", "Within 0.3 eV of their top, the valence bands have maxima at the zone-boundary point k = (1, 0, −0.5) (one valley), at Γ (one valley, 0.05 eV lower) and at Γ (one valley, 0.21 eV lower). Here k is in the reciprocal axes of the conventional cell. Valleys with a barrier of under 15 meV between them count as one.", "If the real crystal has a gap, even HSE06 may leave it too narrow or closed, since the structure was relaxed without one, which can move the bonds that set it.", "The undoped crystal's own electrons and holes change the coefficient by 10 μV/K or more up to 10¹⁹ per cm³ at 600 K and up to 10²⁰ at 900 K, and the second set's often at heavier doping and lower temperature too. Those values, of which some even have their sign reversed, hang on the gap, and on giving electrons and holes the same relaxation time.", "The undoped values hang on the gap, and the coefficient above all on the assumption that electrons and holes have the same relaxation time. At 300 K the two sets disagree even in its sign, so the bands alone don't settle it. At 300 K they hold only for a perfect crystal, since a real one's defects can outnumber so few carriers.", "The remaining notes are on the crystal's structure and ground state.", "The ground state's bands, in r²SCAN, touch or overlap only slightly, and that functional can close a real gap."]}, "run_times": {"this_property": ["r²SCAN+SOC single point with band energies, 6 runs (10 atoms, 240 k-points): from 33 s (bands at 50 k-points) to 57 s (bands at 108 k-points) on 16 vCPUs, summing to 4.0 min.", "Gaussian-process model of a hybrid's correction to the bands, 5 runs: 1 to 2 s each on 4 vCPUs (Intel Xeon), summing to 8 s.", "HSE06+SOC single point with band energies, 5 runs (10 atoms, 25 k-points, light settings): from 95 s to 1.9 min (both of those: bands at 12 k-points) on 16 vCPUs (AMD EPYC), summing to 8.4 min.", "BoltzTraP2, band interpolation and Boltzmann transport (10 atoms, 6 bands, 347 irreducible k-points): 5 s on 4 vCPUs (Intel Xeon).", "BoltzTraP2, band interpolation and search for valleys (10 atoms, 6 bands, 347 irreducible k-points): 3 s on 4 vCPUs (Intel Xeon).", "Together these used 3.3 vCPU-hours."]}}